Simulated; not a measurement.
{"formula": "KPu3Br8", "space_group": "Pm-3m", "property": "magnetic ground state among collinear orders", "method": {"name": "r²SCAN+rVV10", "program": "dft", "known_error": "On compounds of Ce, Yb and the actinides in our tests, it told rightly whether a magnet has a net moment or is an antiferromagnet in 29 of 41, and gave moments to 30 of 43 that have no magnetic order."}, "notes": ["The moments are spins alone, and a site's is that within a sphere whose radius is about 0.4 of its atom's shortest bond.", "The values with spin–orbit coupling rest on a further run, with no atom moved and the spins started along c. All the others leave it out. A small change in an actinide's spin doesn't show that the coupling matters little.", "The polarisation is averaged over about 0.1 eV.", "A partly filled 5f shell has several states in r²SCAN, and a calculation can end in one that is up to 0.1 eV per atom above the lowest, with another gap and another ranking of the magnetic orders. In our tests, r²SCAN's volumes for metals with moments on plutonium ran from 6% too small to 10% too large. In our tests, r²SCAN put plutonium's dihalides, Pu₂Cl₅ and Pu₂Br₅ 50 to 150 meV per atom below mixtures of the metal and the trihalide. That is doubtful, since a study of the phase diagram of Pu and PuCl₃ found no lower chloride (Los Alamos report LADC-5728).", "The moments on plutonium are the spins alone, without the orbital moment, which opposes the spin and is usually as large or larger. The real moments on plutonium, and their order, may be quite different, and in many such metals they vanish. With five 5f electrons plutonium's real moment is about 1 μB at most, and with six it is zero, so a larger spin here doesn't mean a larger real moment.", "Without a U, r²SCAN+rVV10 can turn an insulating oxide or halide with moments into a metal.", "r²SCAN+rVV10 can give a metal moments that are too large, or that the real one lacks, and can choose the wrong order."], "caution": "Some of these results are doubtful; see the notes after them.", "values": {"magnetic_order": "ferromagnetic", "kind_of_order_is_decided_in_this_method": true, "net_moment_μB_per_formula_unit": 17.0, "magnetisation_T": 0.52, "site_moments_μB": {"Pu": 5.41}, "spin_polarisation_at_fermi_level_percent": 100, "whole_band_gap_of_the_insulating_spin_eV": 4.52, "with_spin_orbit": {"sizes_of_spin_moments_μB": {"Pu": 5.26}, "net_spin_moment_μB_per_formula_unit": 16.61}, "without_it_on_the_same_k_points": {"sizes_of_spin_moments_μB": {"Pu": 5.41}, "net_spin_moment_μB_per_formula_unit": 17.0}, "list_of_orders": [{"order": "parallel spins", "energy_meV_per_magnetic_atom": 0}, {"order": "spins opposed in 1/3 of the Pu–Pu pairs at 5.12 Å and all at 7.26 Å", "energy_meV_per_magnetic_atom": 2.9}, {"order": "spins opposed in all of the Pu–Pu pairs at 5.12 Å and all at 7.26 Å", "energy_meV_per_magnetic_atom": 7.5}, {"order": "spins opposed in 1/3 of the Pu–Pu pairs at 5.12 Å and 2/3 at 7.26 Å", "energy_meV_per_magnetic_atom": 8.5}]}, "structure": {"cell": {"a": 7.257}, "sites": [["K", "1a", 0, 0, 0], ["Pu", "3c", 0, 0.5, 0.5], ["Br", "8g", 0.2558, 0.2558, 0.2558]], "relaxed_in": "r²SCAN+rVV10", "starting_structure": "a calculated one from the Alexandria database"}, "ground_state": {"method": "r²SCAN+rVV10", "program": "dft", "energy_above_hull_meV_per_atom": 0}, "notes_on_the_results": {"notes": ["By their coarse meshes of k-points, the list's energies can be several meV off.", "The crystal's relaxation began in space group R-3m with 12 atoms in the primitive cell, and ended within 0.03 Å of the higher symmetry of space group Pm-3m.", "The crystal's strongest bonds, judged by their lengths, formed layers before its relaxation, and now form a three-dimensional network.", "This is the lowest state found from ten collinear starts. The list's distances and energies, per Pu, are from rougher runs with fewer k-points, on the structure relaxed from parallel spins. With the two compared states relaxed and with the full k-points, the best other state lies 7.2 meV per Pu higher. The list leaves out further states, from +11.7 up.", "The ground state's Fermi level lies less than 0.1 eV below a gap of about 0.6 eV, with 1 hole between them for every 12 atoms. It is a half-metal, with its gap in the minority spin. DFT can miss strong correlation in the 5f bands of plutonium, so the real states at the Fermi level may be quite different."]}}